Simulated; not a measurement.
{"property": "formation energy and charge levels of a defect in a 2D semiconductor or insulator", "host": "monolayer ZrS₂ (1T)", "formula": "ZrS2", "defect": "the atoms of OH on a site of S", "symbol": "OH_S", "series": ["Groups on a site of S, in monolayer ZrS₂, with what is put in changing", "Monolayers with OH on the site of an anion, with the host changing"], "method": "Plane-wave PAW DFT in our DFT code, on a free-standing monolayer that repeats only in its plane, with no symmetry and no vibrations. r²SCAN+rVV10 made 72 rough relaxations in a cell of 36 sites at one k-point, from different sites, remade bonds, random moves and net spins, and from the lowest neutral shapes among 120 relaxations in the learned potential PET-MAD and in another. r²SCAN+rVV10 relaxed the lowest few at each charge in the main cell of 108 sites at Γ, and HSE06, which has no dispersion here, relaxed the lowest few of those, and each charge's shape at the next. r²SCAN+rVV10 also tried HSE06's lowest. rev-vdW-DF2 relaxed only r²SCAN+rVV10's lowest, or failing that HSE06's. Each of these three functionals has its own lattice, which is held. Forces were brought under 0.025 eV/Å. The charges from −2 to +2 were tried. The screened hybrid is a single point on HSE06's structure. It is r²SCAN with a share of exact exchange that follows the sheet's calculated screening, from 9% at short range to 100% at long range. Spin–orbit coupling is only in the values that name it, which are single points with any moment along the normal. Each listed charge's lowest state in the main cell was tested by our DFT code's search for lower electronic states. A charged cell is corrected to a lone defect by our own form of the dielectric-slab correction (after Komsa and others, Phys. Rev. X 4, 031044), with r²SCAN+rVV10's static polarisabilities and the far atoms' potentials.", "lab_check_and_known_error": "This kind missed its lab check for levels, sites and ionisation energies, and passed it for the type of doping. The levels were measured by tunnelling in Mo and W dichalcogenides on substrates, while these sheets are free, and are themselves uncertain by 0.1 to 0.35 eV. With spin–orbit shifts added, HSE06's one-electron levels missed 21 measured depths by 0.30 eV on average (14% of the gap, against a mark of 10%), mostly by being shallower, and ordered 87% of clearly different pairs rightly. Its charge transition levels missed 12 by 0.29 eV (15%), the screened hybrid's by 0.27 (14%), and both ordered only 55% rightly. HSE06 had the measured type of doping in 24 of 26 cases, and the site, shape or spin in 10 of 14, some of them measured on thicker crystals, and two hosts' ionisation energies missed by 3% on average. Before doubtful measurements were set aside those were 25 of 29, 10 of 15 and, for three hosts, 6%. No formation energy was checked against a measurement. In r²SCAN+rVV10, and mostly in Mo and W dichalcogenides, a cell about twice as large moved formation energies and levels by 0.02 eV on average (under 1% of the mean energy or gap), though a shallow carrier's can move by 0.2. In that functional VASP repeated 49 formation energies to 0.02 eV on average (0.7% of their mean size), and 99 levels to under 0.01 eV (0.3% of the gap). In 59 cases from across this kind, a search with three times the starts found an HSE06 state that was over 0.1 eV lower (4% of a typical gap) at 10 of 195 charges, by up to 0.85 eV, though at none in a Mo or W dichalcogenide.", "definitions": "A defect counts as named while its guests stay near their sites and no other atom leaves its own by most of a bond. Other defects of the same atoms, such as swaps, weren't searched in full. Charge transition levels are thermodynamic, between the lowest shapes and spins found at each charge, and include the weakly screened energy of charging a sheet in vacuum. Of the band gaps, only the screened hybrid's and G₀W₀'s have that energy too, so a level just beyond another method's edge (a negative depth) can be inside a free sheet's gap. The screened hybrid's depths can be a few tenths of an eV too large, as its gap is mostly wider than G₀W₀'s and lacks spin–orbit coupling. A substrate or a dielectric would narrow the gap, and make donors and acceptors shallower. A carrier spreads over the cell if its mean weight on the outer half of the atoms is over 60% of that on all. A charge that is only such a carrier isn't counted, and a method that doesn't hold a charge has no value for its levels. A defect that is positive at mid-gap acts as a donor, and one that is negative as an acceptor, while a neutral one may still be a deep trap. There two charges are given where a level lies within 0.1 eV, and a neutral defect's spread carrier counts as given up. The screening length is 2π times the in-plane polarisability. One-electron levels are Kohn–Sham eigenvalues above that method's valence band, aligned by the far atoms with no charge correction. They're among the ten bands on either side of the last filled one, less those that spread over the cell. Without spin or spin–orbit coupling each holds two electrons. HSE06's solid reservoirs have r²SCAN+rVV10's cells, which are scaled to its own minimum unless they hold layers, chains or molecules. In a limit that is rich in one of the host's elements, the monolayer sets the other's, and no further compound is considered. A method in which the monolayer is unstable against its elements has no such limits. Heights count from the bent sheet, and nearest atoms are in Å from the defect's middle, with z along the normal. Moments are Hirshfeld's. A small v is a vacancy.", "notes": ["At the charge +2, r²SCAN+rVV10 didn't hold a further hole at the defect.", "At the charge -2, r²SCAN+rVV10 didn't hold a further electron at the defect."], "host_values": {"lattice_constants_Å": {"HSE06": [3.678], "r²SCAN+rVV10": [3.678], "rev-vdW-DF2": [3.664]}, "bonds_in_HSE06_Å": {"Zr–S": [2.56]}, "band_gap_eV": {"HSE06": 2.05, "screened hybrid": 2.86, "r²SCAN+rVV10": 1.54, "rev-vdW-DF2": 1.14, "r²SCAN+rVV10 with spin–orbit coupling": 1.49, "G₀W₀ from r²SCAN, on HSE06's structure": 2.77}, "valence_band_from_the_vacuum_eV": {"HSE06": -7.11, "screened hybrid": -7.51, "r²SCAN+rVV10": -6.8, "rev-vdW-DF2": -6.59, "r²SCAN+rVV10 with spin–orbit coupling": -6.76}, "static_screening_length_in_r²SCAN+rVV10_Å": 122.3, "carriers_trapped_by_the_perfect_sheet": {"about": "In the same cells and methods, the sheet with no defect was searched for a pair of holes or of electrons that traps itself, from joined atoms and broken bonds, and in HSE06 for a single carrier, from a few distortions. A positive depth means that they are lower trapped than in the band, and a negative one that the state is metastable. No barrier to trapping was calculated, and none of this was checked against a measurement.", "states": [{"carriers": "two holes", "structure_in_HSE06": "Of the host's atoms, these have drawn together: S–S from 3.68 to 2.08 Å. Of the host's atoms, these have drawn apart: S–Zr from 2.56 to 3.67 Å (×2). The sheet bends by 0.3 Å across the cell.", "transition": "(+2/0)", "above_the_valence_band_eV": {"HSE06": -0.04, "screened hybrid": 0.24, "r²SCAN+rVV10": -0.44}}]}, "formation_energy_eV_per_formula_unit": {"HSE06": -5.29, "r²SCAN+rVV10": -5.19, "rev-vdW-DF2": -4.7}}, "formation_energy_when_neutral_eV": {"caution": "Some of these results are doubtful; see the notes after them.", "from O₂ gas, H₂ gas and α-S": {"HSE06": -1.55, "r²SCAN+rVV10": -1.86, "rev-vdW-DF2": -1.98}, "on the two limits": "They are lower bounds, since a guest's own compounds with the host's elements may form first, which can raise them by several eV.", "Zr-rich, with O from O₂ gas and H from H₂ gas": {"HSE06": -4.2, "r²SCAN+rVV10": -4.46, "rev-vdW-DF2": -4.33}, "S-rich, with O from O₂ gas and H from H₂ gas": {"HSE06": -1.55, "r²SCAN+rVV10": -1.86, "rev-vdW-DF2": -1.98}, "notes_on_the_results": {"caution": ["A carrier spreads over the cell, so this value depends on the cell's size. In r²SCAN+rVV10 it moves by +0.09 eV from Γ to the zone's boundary."]}}, "charge_with_the_Fermi_level_at_mid_gap": {"HSE06": "+1", "screened hybrid": "+1", "r²SCAN+rVV10": "+1", "rev-vdW-DF2": "+1"}, "charges_stable_within_the_gap": {"HSE06": [1, 0], "screened hybrid": [1, 0, -1]}, "charge_transition_levels": [{"transition": "(+1/0)", "caution": "Some of these results are doubtful; see the notes after them.", "from_the_vacuum_eV": {"HSE06": -5.28, "screened hybrid": -5.28, "r²SCAN+rVV10": -5.45, "rev-vdW-DF2": -5.64, "r²SCAN+rVV10 with spin–orbit coupling": -5.45}, "above_the_valence_band_eV": {"HSE06": 1.83, "screened hybrid": 2.23, "r²SCAN+rVV10": 1.35, "rev-vdW-DF2": 0.95, "r²SCAN+rVV10 with spin–orbit coupling": 1.31}, "below_the_conduction_band_eV": {"HSE06": 0.23, "screened hybrid": 0.63, "r²SCAN+rVV10": 0.19, "rev-vdW-DF2": 0.18, "r²SCAN+rVV10 with spin–orbit coupling": 0.19}, "notes_on_the_results": {"caution": ["A carrier spreads over the cell, so this is a shallow, band-like level whose depth is mostly set by the cell's size, above all in the screened hybrid. In r²SCAN+rVV10 it moves by +0.06 eV from Γ to the zone's boundary."]}}, {"transition": "(0/-1)", "caution": "Some of these results are doubtful; see the notes after them.", "from_the_vacuum_eV": {"HSE06": -4.89, "screened hybrid": -5.01, "r²SCAN+rVV10": -4.83, "rev-vdW-DF2": -4.86, "r²SCAN+rVV10 with spin–orbit coupling": -4.83}, "above_the_valence_band_eV": {"HSE06": 2.22, "screened hybrid": 2.5, "r²SCAN+rVV10": 1.97, "rev-vdW-DF2": 1.73, "r²SCAN+rVV10 with spin–orbit coupling": 1.93}, "below_the_conduction_band_eV": {"HSE06": -0.16, "screened hybrid": 0.36, "r²SCAN+rVV10": -0.44, "rev-vdW-DF2": -0.59, "r²SCAN+rVV10 with spin–orbit coupling": -0.44}, "notes_on_the_results": {"caution": ["A carrier spreads over the cell at one of the two charges, so this value depends on the cell's size. In r²SCAN+rVV10 it moves by -0.04 eV from Γ to the zone's boundary. In HSE06 at the charge -1 the group has parted, so this level includes breaking its bond. At the charge -1 the carrier is lower when spread over the cell in HSE06, where a higher state that holds it is counted."]}}], "agreement_of_the_methods": "HSE06, r²SCAN+rVV10 and rev-vdW-DF2 agree on the sign of the formation energy from the elements, and span 0.43 eV, or 22% of the largest. HSE06, screened hybrid, r²SCAN+rVV10 and rev-vdW-DF2 agree on its charge at mid-gap. From the vacuum, the 4 functionals' (+1/0) levels span 0.36 eV, or 18% of HSE06's gap. From the vacuum, the 4 functionals' (0/-1) levels span 0.18 eV, or 9% of HSE06's gap.", "states": [{"charge": 1, "method": "HSE06", "net_spin_μB": 0, "structure": "One O lies 0.60 Å inwards from a site of S, with 1 H at 0.96 Å and 3 Zr at 2.37 Å. One H lies 0.37 Å outwards from a site of S, with 1 O at 0.96 Å. The sheet bends by 0.2 Å across the cell.", "Bader_charges_e": ["O -1.36", "H +0.61"], "one_electron_levels_in_the_gap_eV": {"HSE06": [], "r²SCAN+rVV10 with spin–orbit coupling": []}, "charge_correction_eV": 0.46, "nearest_atoms": ["O 0.00 0.00 0.64", "H 0.00 0.00 1.61", "Zr 0.00 -2.16 -0.32", "Zr 1.87 1.08 -0.32", "Zr -1.88 1.08 -0.32", "S 1.87 -1.08 -1.68", "S -1.87 -1.08 -1.68", "S 0.00 2.16 -1.68", "S -1.79 3.07 1.26", "S 1.79 3.07 1.26", "S 1.77 -3.08 1.26", "S -1.77 -3.08 1.26", "S -3.55 0.01 1.26", "S 3.55 0.01 1.26"], "next_states_found": [{"higher_by_eV": {"HSE06": 0.2}, "net_spin_μB": 0, "structure": "One O lies 0.82 Å inwards from a site of S, with 3 Zr at 2.08 and 2.12 (×2) Å. One H lies 1.26 Å beyond the sheet's outer plane of atoms, in line with a site of S along the normal, with 1 S at 1.34 Å. The sheet bends by 0.2 Å across the cell."}]}, {"charge": 0, "method": "HSE06", "net_spin_μB": 1, "structure": "One O lies 0.59 Å inwards from a site of S, with 1 H at 0.96 Å and 3 Zr at 2.37 Å. One H lies 0.37 Å outwards from a site of S, with 1 O at 0.96 Å. The sheet bends by 0.2 Å across the cell.", "Bader_charges_e": ["O -1.36", "H +0.61"], "electrons_spread_over_the_cell": 1, "one_electron_levels_in_the_gap_eV": {"HSE06": [], "r²SCAN+rVV10 with spin–orbit coupling": []}, "nearest_atoms": ["O 0.00 0.00 0.66", "H 0.00 0.00 1.62", "Zr 0.00 -2.16 -0.30", "Zr 1.87 1.08 -0.30", "Zr -1.88 1.08 -0.30", "S 1.87 -1.08 -1.67", "S -1.87 -1.08 -1.67", "S 0.00 2.16 -1.67", "S -1.79 3.08 1.27", "S 1.79 3.08 1.27", "S 1.77 -3.08 1.27", "S 3.56 0.01 1.27", "S -1.77 -3.09 1.27", "S -3.56 0.01 1.27"], "next_states_found": [{"higher_by_eV": {"HSE06": 0.18}, "net_spin_μB": 1, "structure": "One O lies 0.81 Å inwards from a site of S, with 3 Zr at 2.08 and 2.12 (×2) Å. One H lies 1.27 Å beyond the sheet's outer plane of atoms, in line with a site of S along the normal, with 1 S at 1.34 Å. The sheet bends by 0.2 Å across the cell."}]}, {"charge": -1, "method": "HSE06", "net_spin_μB": 0, "structure": "One O lies 0.79 Å inwards and 0.17 Å sideways from a site of S, with 3 Zr at 2.06 (×2) and 2.15 Å. One H lies 0.67 Å beyond the sheet's outer plane of atoms, with 1 Zr at 1.81 Å.", "Bader_charges_e": ["O -1.31", "H -0.38"], "one_electron_levels_in_the_gap_eV": {"HSE06": ["0.15: filled, 53% on S, 26% on H, 18% on Zr"], "r²SCAN+rVV10 with spin–orbit coupling": ["0.17 (×2): filled"]}, "charge_correction_eV": 0.44, "nearest_atoms": ["O -0.84 -0.49 0.62", "H 0.84 0.49 2.14", "Zr 1.00 0.58 0.34", "Zr -2.45 0.58 -0.11", "Zr -0.72 -2.41 -0.11", "S 3.07 -0.50 1.54", "S 1.10 2.91 1.53", "S -2.62 -1.52 -1.61", "S -0.63 1.77 -1.42", "S 1.22 -1.44 -1.42", "S -4.33 -0.41 1.34", "S -2.52 -3.55 1.34", "S 1.06 -3.56 1.39", "S -2.55 2.69 1.38"]}], "lowest_neutral_shapes_of_the_search": [{"method": "r²SCAN+rVV10, roughly, in the small cell", "above_the_lowest_eV": 0.0, "net_spin_μB": 1, "structure": "One O lies 0.58 Å inwards from a site of S, with 1 H at 0.97 Å and 3 Zr at 2.37 Å. One H lies 0.39 Å outwards from a site of S, with 1 O at 0.97 Å."}, {"method": "r²SCAN+rVV10, roughly, in the small cell", "above_the_lowest_eV": 0.17, "net_spin_μB": 1, "structure": "One O lies 0.79 Å inwards and 0.05 Å sideways from a site of S, with 3 Zr at 2.09 and 2.13 (×2) Å. One H lies 1.31 Å beyond the sheet's outer plane of atoms, in line with a site of S along the normal, with 1 S at 1.34 Å."}, {"method": "r²SCAN+rVV10, roughly, in the small cell", "above_the_lowest_eV": 0.22, "net_spin_μB": 1, "structure": "One O lies 0.83 Å inwards from a site of S, with 3 Zr at 2.12 (×2) and 2.15 Å. One H lies 1.39 Å beyond the sheet's outer plane of atoms, in line with a site of S along the normal, with 1 S at 1.34 Å."}, {"method": "r²SCAN+rVV10, roughly, in the small cell", "above_the_lowest_eV": 0.53, "net_spin_μB": 1, "structure": "One O lies 0.78 Å inwards from a site of S, with 3 Zr at 2.12 Å. One H lies 0.49 Å beyond the sheet's outer plane of atoms, with 1 S at 1.40 Å and 1 Zr at 2.25 Å."}], "run_times": ["r²SCAN+rVV10 single point in our DFT code (36 atoms): 11 s on 4 vCPUs (AMD EPYC).", "r²SCAN+rVV10 rough relaxations of the search, up to eight in turn, in our DFT code, 15 runs (37 atoms): 58 to 1,238 s each on 4 vCPUs (AMD EPYC, Intel Xeon).", "relaxations with a learned potential, and not DFT (37 atoms): 15 s on one shared H100.", "relaxations with the learned potential PET-MAD, and not DFT (37 atoms): 94 s on 16 vCPUs (AMD EPYC).", "r²SCAN+rVV10 single point in our DFT code, 5 runs (108 to 109 atoms): 44 to 117 s each on 16 vCPUs (AMD EPYC, Intel Xeon).", "r²SCAN+rVV10 relaxation in our DFT code, 10 runs (109 atoms): 89 to 708 s each on 16 vCPUs (AMD EPYC, Intel Xeon).", "HSE06 single point in our DFT code (108 atoms): 15 s on one H200.", "HSE06 relaxation in our DFT code, 7 runs (109 atoms): 12 to 50 s each on one H200.", "HSE06 search for a lower electronic state in our DFT code, 3 runs (109 atoms): 42 to 50 s each on one H200.", "r²SCAN+rVV10 search for a lower electronic state in our DFT code, 3 runs (109 atoms): 174 to 268 s each on 16 vCPUs (AMD EPYC, Intel Xeon).", "screened hybrid single point in our DFT code (108 atoms): 37 s on one H200.", "screened hybrid single point with a search for a lower electronic state in our DFT code, 3 runs (109 atoms): 45 to 143 s each on one H200.", "rev-vdW-DF2 single point in our DFT code (108 atoms): 35 s on 16 vCPUs (AMD EPYC).", "rev-vdW-DF2 relaxation with a search for a lower electronic state in our DFT code, 3 runs (109 atoms): 68 to 236 s each on 16 vCPUs (AMD EPYC, Intel Xeon).", "r²SCAN+rVV10 spin–orbit single point in our DFT code (108 atoms): 15 s on one H200.", "r²SCAN+rVV10 spin–orbit single point with a search for a lower electronic state in our DFT code, 3 runs (109 atoms): 17 to 32 s each on one H200.", "HSE06 search for a lower electronic state in our DFT code, in which at least one calculation stopped for want of memory (109 atoms): 2,417 s on 16 vCPUs (Intel Xeon)."]}